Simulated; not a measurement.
{"formula": "Ni3Co3Te2O16", "space_group": "Cm", "property": "band gap", "method": {"name": "HSE06, without phonons or spin–orbit coupling", "program": "dft", "known_error": "In our tests on 44 magnetic insulators of 3d metals, HSE06 missed the measured gap, mostly an edge of absorption, by 0.7 eV on average, and was usually too wide."}, "notes": ["The least direct gap is taken within one spin.", "If this gap lies between the filled and the empty d levels of Co, HSE06 may overstate it, since in pyrite it sets such levels over 1 eV farther apart than GW does (Zhang and Jiang, 2021, Front. Chem. 9, 747972).", "HSE06's band edges were sought on its k-mesh, at points where the ground state's bands lie at or near their edges, and where its own levels pointed to a narrower gap. So a place that symmetry doesn't fix is usually taken from those bands, and is only rough.", "HSE06 can hold up moments and open a false gap in a compound that is really a metal, as many with one d electron or a mixed valence are.", "HSE06 with spin–orbit coupling isn't set up here for magnets.", "Spin–orbit coupling, which is left out, may change this gap.", "Coordinates of k are in the reciprocal axes of the conventional cell.", "The remaining notes are on the crystal's structure and ground state.", "r²SCAN+U can choose the wrong magnetic order, or give one to a crystal that really has none."], "caution": "The crystal's structure or ground state is in some doubt; see the notes after the results.", "values": {"band_gap_eV": 0.32, "gap_type": "indirect", "valence_top_at": "zone-boundary point k = (0, 0, 0.5)", "conduction_bottom_at": "near k = (1, 0.25, 0)", "least_direct_gap_eV": 0.43, "least_direct_gap_at": "zone-boundary point k = (1, 0, 0)", "band_gap_with_spin_orbit_eV": null, "sizes_of_the_largest_moments_within_atomic_spheres_μB": {"Ni": 0.82, "O": 0.18, "Co": 0.12}}, "structure": {"cell": {"a": 9.75, "b": 5.632, "c": 8.977, "beta": 90.35}, "sites": [["Ni", "2a", 0, 0, 0], ["Ni", "4b", 0.0864, 0.2515, 0.5005], ["Co", "2a", 0.3395, 0, 0.5021], ["Co", "4b", 0.2531, 0.2532, 0.0008], ["Te", "2a", 0.5002, 0, 0.7776], ["Te", "2a", 0.8349, 0, 0.2758], ["O", "2a", 0.0044, 0, 0.3797], ["O", "2a", 0.1693, 0, 0.5976], ["O", "2a", 0.1695, 0, 0.0986], ["O", "2a", 0.3311, 0, 0.8833], ["O", "2a", 0.5047, 0, 0.401], ["O", "2a", 0.6544, 0, 0.6351], ["O", "2a", 0.6855, 0, 0.1256], ["O", "2a", 0.8342, 0, 0.8975], ["O", "4b", 0.0863, 0.244, 0.8834], ["O", "4b", 0.2537, 0.2437, 0.381], ["O", "4b", 0.4111, 0.2746, 0.1236], ["O", "4b", 0.4239, 0.2245, 0.6283]], "relaxed_in": "r²SCAN+U (U = 2.4 eV on Ni and 2.3 eV on Co)", "starting_structure": "a calculated one from the Alexandria database"}, "ground_state": {"method": "r²SCAN+U", "program": "dft", "energy_above_hull_meV_per_atom": 133, "band_gap_eV": 0.0, "band_gap_with_spin_orbit_eV": 0.0, "magnetic_order": "ferromagnetic"}, "notes_on_the_results": {"notes": ["Both edges belong to the majority spin.", "The remaining notes are on the crystal's structure and ground state.", "The crystal comes out as a metal with its U, which suits insulators: a U favours moments, and an order of charges or orbitals that would open a gap can be missed."]}, "run_times": {"this_property": ["HSE06 single point with band energies, 3 runs (24 atoms, 64 k-points, spin-polarised): from 4.5 min (bands at 5 k-points) to 5.1 min (bands at 12 k-points) on 16 vCPUs (AMD EPYC), summing to 14 min.", "PBEsol+U single point, 6 runs (24 atoms, 16 k-points, spin-polarised): 16 to 31 s each on 4 vCPUs (AMD EPYC), summing to 2.2 min.", "PBEsol+U search for the lowest filling of the orbitals (24 atoms, 16 k-points, spin-polarised, light settings): 6.1 min on 4 vCPUs (AMD EPYC).", "Together these used 4.4 vCPU-hours."]}}